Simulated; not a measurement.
{"formula": "Tl2TbHoSe4", "space_group": "P2/m", "property": "relaxed structure and formation energy", "method": {"name": "r²SCAN+rVV10", "program": "our DFT code"}, "notes": ["A learned potential took the relaxation's first steps, and DFT finished it. No distortion of lower symmetry was looked for, except any that an order of spins or orbitals brings, so the crystal may be unstable against one.", "The values with spin–orbit coupling rest on a further run, with no atom moved. All the others leave it out. In our tests on six compounds, our DFT code and VASP differed by 0.01 eV per atom on average in the coupling's effect on the formation energy.", "The hull is built from a list of measured and predicted phases of these elements, in the same method. Most of those were relaxed by a learned potential and then loosely by DFT, which in a few left the potential's cell as it was.", "A label such as Tl1 counts that element's sites, in the structure's order.", "Our list of phases has no other structure of this formula, so none was compared.", "Tb and Ho are calculated as trivalent, with their 4f electrons held in the core, so those moments and levels are left out. Their PAW files are pslibrary's, regenerated with an added f projector that was set by agreement with VASP.", "Holding 4f in the core leaves false steps in formation energy from one lanthanide to the next. The energy above the hull mostly cancels these steps. A frozen 4f shell overstates the lanthanides' contraction. In our r²SCAN tests against measured cells, insulators' volumes were typically 2% too large with Pr or Nd and 1 to 2% too small with Dy to Tm, against 0.5% too large with Y, La or Lu.", "The gap in r²SCAN+rVV10 is typically 20 to 30% too narrow, by our tests.", "Its values with spin–orbit coupling are our DFT code's without it, plus the changes that VASP finds in r²SCAN, since our DFT code can't add it with our PAW files that hold 4f electrons in the core."], "values": {"formation_energy_eV_per_atom": -1.607, "energy_above_hull_meV_per_atom": 0, "band_gap_eV": 1.41, "gap_is_direct": false, "least_direct_gap_eV": 1.48, "density_g_per_cm3": 7.67, "volume_Å3_per_atom": 28.38, "magnetic_order_without_4f_moments": "none", "formation_energy_with_spin_orbit_eV_per_atom": -1.573, "band_gap_with_spin_orbit_eV": 1.33, "least_direct_gap_with_spin_orbit_eV": 1.43, "dimensions_of_bonding": 3, "is_polar": false, "nearest_neighbours_Å": {"Ho–Se": 2.85, "Tb–Se": 2.87, "Tl–Se": 3.28}, "neighbours": {"Tl1": "6 Se at 3.30 Å [TlSe₆ octahedron, angles 78 to 102°]", "Tl2": "6 Se at 3.28 Å [TlSe₆ octahedron, angles 77 to 103°]", "Tb": "6 Se at 2.87 Å [TbSe₆ octahedron]", "Ho": "6 Se at 2.85 Å [HoSe₆ octahedron]", "Se1": "1 Ho at 2.85 Å, 2 Tb at 2.87 Å and 3 Tl (2 at 3.28 and 1 at 3.30 Å)", "Se2": "2 Ho at 2.85 Å, 1 Tb at 2.87 Å and 3 Tl (1 at 3.28 and 2 at 3.30 Å)"}, "lowest_mixture_of_other_formulas": [{"formula": "TlHoSe2", "space_group": "R-3m", "share_of_atoms": 0.5, "formation_energy_eV_per_atom": -1.606, "structure_is_from": "the Materials Project"}, {"formula": "TlTbSe2", "space_group": "R-3m", "share_of_atoms": 0.5, "formation_energy_eV_per_atom": -1.609, "structure_is_from": "the Materials Project"}], "energy_above_that_mixture_meV_per_atom": 0}, "structure": {"cell": {"a": 7.15, "b": 4.128, "c": 8.055, "beta": 107.21}, "sites": [["Tl", "1a", 0, 0, 0], ["Tl", "1e", 0.5, 0.5, 0], ["Tb", "1f", 0, 0.5, 0.5], ["Ho", "1g", 0.5, 0, 0.5], ["Se", "2m", 0.2376, 0, 0.7063], ["Se", "2n", 0.267, 0.5, 0.2947]], "relaxed_in": "r²SCAN+rVV10", "before_relaxation": {"source": "a calculated one from the Alexandria database", "space_group": "P2/m", "cell": {"a": 7.251, "b": 4.186, "c": 8.14, "beta": 107.26}, "sites": [["Tl", "1a", 0, 0, 0], ["Tl", "1e", 0.5, 0.5, 0], ["Tb", "1f", 0, 0.5, 0.5], ["Ho", "1g", 0.5, 0, 0.5], ["Se", "2m", 0.2367, 0, 0.7046], ["Se", "2n", 0.2674, 0.5, 0.2963]]}}, "notes_on_the_results": {"notes": ["Through its 6 Se, Tl1 shares edges with 6 Tl, 4 Tb and 2 Ho, and corners with 6 Ho. Through its 6 Se, Tl2 shares edges with 6 Tl, 2 Tb and 4 Ho, and corners with 6 Tb. Through its 6 Se, Tb shares edges with 6 Tl, 2 Tb and 4 Ho, and corners with 6 Tl. Through its 6 Se, Ho shares edges with 6 Tl, 4 Tb and 2 Ho, and corners with 6 Tl.", "The formation energy is relative to hcp Tl, hcp Tb (taken without spin, though weak 5d moments would lower that metal by about 20 meV per atom in r²SCAN with 4f frozen), hcp Ho (taken without spin, though weak 5d moments would lower that metal by about 20 meV per atom in r²SCAN with 4f frozen) and trigonal Se.", "No moments survive from a start with parallel spins.", "The band gap is indirect, from the zone-boundary point k = (0, 0, 0.5) to the zone-boundary point k = (0.5, 0.5, −0.5). The least direct gap lies at the zone-boundary point k = (0, 0, 0.5). Here k is in the reciprocal axes of the conventional cell.", "In VASP's r²SCAN, the gap with spin–orbit coupling is 1.39 eV, against 1.47 eV without it."], "on_the_method": {"known_error": "On compounds with a large volume per atom in our tests, it missed measured formation enthalpies by 0.06 eV per atom and volumes by 1.7% on average. Its competing phases and elements may have used any of our builds. Put on one zero, their energies agreed within 0.13 meV per atom in nine of ten, but about one magnetic run in fifty ended in another state."}}, "run_times": {"relaxation_and_ground_state": ["The learned potential PET-OMat, first guess at the structure, which DFT may not use (8 atoms): 10 s on 4 vCPUs (AMD EPYC).", "Our DFT code, r²SCAN+rVV10 single point (8 atoms, 48 k-points, spin-polarised): 24 s on 4 vCPUs (Intel Xeon).", "Our DFT code, r²SCAN+rVV10 relaxation (8 atoms, 48 k-points, 5 steps): 24 s on 4 vCPUs (Intel Xeon).", "Our DFT code, r²SCAN+rVV10 relaxation (8 atoms, 168 k-points, 4 steps): 11 s on 16 vCPUs (Intel Xeon).", "Our DFT code, r²SCAN+rVV10 single point with band energies (8 atoms, 48 k-points, bands at 110 k-points): 7 s on 16 vCPUs (Intel Xeon).", "Our DFT code, r²SCAN+rVV10 single point with band energies, 2 runs (8 atoms, 48 k-points): 15 s (bands at 10 k-points) and 29 s (bands at 61 k-points) on 4 vCPUs (Intel Xeon)."]}}